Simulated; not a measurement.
{"formula": "Sc3Mn2PtGe3", "space_group": "Amm2", "property": "magnetic moments under pressure", "method": {"name": "r²SCAN, from cells of slightly less and more volume with the shape and atoms relaxed, at 0 K", "program": "dft", "known_error": "In our tests of r²SCAN on three strongly magnetic metals, the net moment's fall with pressure was within 12% of the measured one in two of them, but three times too small in YFe₂, and in 29 crystals whose d ln m/d ln V was 1 or more, another meta-GGA found no magnetic order in half, and typically differed by a factor of two in the rest."}, "notes": ["The values leave out spin–orbit coupling.", "The remaining notes are on the crystal's structure and ground state.", "r²SCAN can give a metal moments that are too large, or that the real one lacks, and can choose the wrong order."], "values": {"log_moment_slope_with_log_volume": 0.69, "hydrostatic_bulk_modulus_GPa": 107}, "structure": {"cell": {"a": 4, "b": 11.628, "c": 6.653}, "sites": [["Sc", "2a", 0, 0, 0], ["Sc", "4d", 0, 0.2074, 0.3542], ["Mn", "4e", 0.5, 0.1203, 0.6854], ["Pt", "2b", 0.5, 0, 0.3167], ["Ge", "2a", 0, 0, 0.5734], ["Ge", "4e", 0.5, 0.169, 0.0635]], "relaxed_in": "r²SCAN", "starting_structure": "a calculated one from the Open Quantum Materials Database"}, "ground_state": {"method": "r²SCAN", "program": "dft", "energy_above_hull_meV_per_atom": 0, "magnetic_order": "antiferromagnetic"}, "notes_on_the_results": {"notes": ["With 2% less and more volume (steps of 0.02 in ln V), and the shape and atoms relaxed, in the same magnetic order, the pressure changes by +2.23 and −2.05 GPa, which is a bulk modulus of 107 GPa. Each 1% of volume changes a by 0.33%, b by 0.39% and c by 0.28%.", "The integral of the spin density's size, which is 0.96 μB per atom, changes by −1.43% when squeezed and by +1.35% when stretched, so d ln m/d ln V is 0.69."]}, "run_times": {"this_property": ["r²SCAN relaxation in a fixed cell, 6 runs (18 atoms, 270 k-points, spin-polarised): from 2.0 min (2 steps) to 4.0 min (3 steps) on 16 vCPUs (Intel Xeon), summing to 18 min."]}}